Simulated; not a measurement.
{"formula": "Y6CrGe2S14", "space_group": "P1", "property": "surface energy and band edges", "of": {"face": "(0 0 1)", "terminations": ["S, with S at 0.43 Å, Y at 0.93 Å, GeS at 1.23 Å, S at 1.83 Å, Y at 2.21 Å, YS at 2.82 Å, 2 S at 3.21 Å and Cr at 4.00 Å beneath it as cut", "S, with S at 0.47 Å, Y at 0.97 Å, GeS at 1.23 Å, S at 1.84 Å, Y at 2.18 Å, YS at 2.84 Å, 2 S at 3.22 Å and Cr at 4.10 Å beneath it as cut"]}, "method": {"name": "r²SCAN on a slab, with HSE06 for the band edges that are marked so", "program": "dft", "known_error": "Magnets with a gap are untested, and on ten faces of other crystals ionisation energies were on average 0.8 eV too low in r²SCAN and 0.4 eV off in HSE06, and up to 1.7 and 1.1 too low."}, "notes": ["The slab was started in the crystal's magnetic order, and no other was tried at the face.", "The moments are sizes, for each element's outermost atoms, however deep those lie. Each is within a sphere whose radius is about 0.4 of its atom's shortest bond, so a change in that bond at the face changes the value by that alone.", "The cut breaks 14.0 Y–S (2.81 to 3.06 Å) bonds per nm², for the two new faces together.", "The slab's two sides differ, so its energy and stress are their means, and any pair of numbers is in the order of the terminations.", "The slab's atoms weren't shaken in DFT, so any distortion that orders the orbitals at the face may have been missed. In our tests with a U on six faces whose ions have a choice of orbitals, shaking lowered two surface energies, by 12 and 23%.", "The slab is bare and stoichiometric. A learned potential (PET-OMat) chose its cut and starting positions, from which r²SCAN relaxed it, with its middle held. A reconstruction may have been missed.", "The remaining notes are on the crystal's structure and ground state.", "r²SCAN can choose the wrong magnetic order, or give one to a crystal that really has none."], "caution": "The crystal's structure or ground state is in some doubt; see the notes after the results.", "structure": {"cell": {"a": 5.897, "b": 9.684, "c": 9.783, "alpha": 60.57, "beta": 89.49, "gamma": 89.98}, "sites": [["Y", "1a", 0, 0, 0], ["Y", "1a", 0.0007, 0.5028, 0.9211], ["Y", "1a", 0.492, 0.6438, 0.1419], ["Y", "1a", 0.4914, 0.7239, 0.5634], ["Y", "1a", 0.4941, 0.2177, 0.64], ["Y", "1a", 0.9953, 0.0859, 0.414], ["Cr", "1a", 0.8036, 0.865, 0.7743], ["Ge", "1a", 0.4229, 0.1938, 0.1124], ["Ge", "1a", 0.9138, 0.5305, 0.4463], ["S", "1a", 0.0387, 0.1076, 0.6816], ["S", "1a", 0.0411, 0.7663, 0.6316], ["S", "1a", 0.0559, 0.7067, 0.0396], ["S", "1a", 0.2629, 0.9568, 0.2553], ["S", "1a", 0.2636, 0.3434, 0.1999], ["S", "1a", 0.2673, 0.2852, 0.8769], ["S", "1a", 0.2864, 0.5266, 0.4508], ["S", "1a", 0.5565, 0.0167, 0.52], ["S", "1a", 0.5723, 0.9601, 0.923], ["S", "1a", 0.5731, 0.6222, 0.8788], ["S", "1a", 0.7563, 0.3838, 0.3554], ["S", "1a", 0.756, 0.7674, 0.3046], ["S", "1a", 0.7545, 0.4383, 0.6818], ["S", "1a", 0.7948, 0.1974, 0.1097]], "relaxed_in": "r²SCAN", "starting_structure": "a calculated one from the Materials Project", "slab": {"atoms": 138, "thickness_A": 25.6, "surface_cell": {"a": 11.34, "b": 11.34, "gamma": 117.3}}}, "values": {"mean_surface_energy_J_per_m2": 0.63, "ionisation_energy_eV": [4.56, 4.38], "electron_affinity_eV": [3.94, 3.76], "ionisation_energy_hse06_eV": [5.34, 5.15], "electron_affinity_hse06_eV": [3.59, 3.4], "mean_tensile_surface_stress_averaged_over_directions_N_per_m": 1.6, "outer_atoms_move_out_from_slab_middle_A": [{"S": -0.01}, {"S": -0.13}], "moment_within_spheres_of_topmost_atoms_μB": [{"Cr": 3.22}, {"Cr": 3.27}], "their_moment_within_spheres_in_the_crystal_μB": [{"Cr": 3.28}, {"Cr": 3.28}]}, "ground_state": {"method": "r²SCAN", "program": "dft", "energy_above_hull_meV_per_atom": 16, "magnetic_order": "antiferromagnetic"}, "notes_on_the_results": {"notes": ["The remaining notes are on the crystal's structure and ground state.", "Without a U, the gap in r²SCAN of a compound with moments on an open d shell can be several times too narrow."]}, "run_times": {"this_property": ["The learned potential PET-OMat, first guess at the structure, which DFT may not use (46 atoms): 11 s on 4 vCPUs (Intel Xeon).", "The learned potential PET-OMat, screening and relaxations of candidate slabs, 5 runs: from 77 s (at most 96 atoms, 1 face) to 4.7 min (at most 200 atoms, 6 faces) on 16 vCPUs (AMD EPYC), summing to 13 min.", "r²SCAN single point, 25 runs (spin-polarised): from 40 s (46 atoms, 36 k-points) to 11 min (138 atoms, 9 k-points, cell with vacuum) on 16 vCPUs, summing to 1.7 h.", "r²SCAN single point, 5 runs (138 atoms, spin-polarised, cell with vacuum): from 7.9 min (25 k-points) to 23 min (24 k-points) on 32 vCPUs, summing to 74 min.", "r²SCAN relaxation in a fixed cell, 6 runs (spin-polarised, cell with vacuum): from 1.9 min (92 atoms, 4 k-points, 7 steps) to 11 min (138 atoms, 6 k-points, 9 steps) on 16 vCPUs, summing to 34 min.", "r²SCAN single point with band energies, 5 runs (spin-polarised): from 18 s (46 atoms, 12 k-points, bands at 1 k-point) to 12 min (138 atoms, 9 k-points, bands at 14 k-points, cell with vacuum) on 16 vCPUs, summing to 32 min.", "HSE06 single point with band energies (46 atoms, 8 k-points, bands at 4 k-points, spin-polarised): 2.6 min on 32 vCPUs (AMD EPYC).", "HSE06 single point, 3 runs (92 atoms, 4 k-points, spin-polarised, cell with vacuum): 11 to 13 min each on 16 vCPUs, summing to 35 min.", "Together these used 99 vCPU-hours.", "These runs were for 8 cuts of its faces together."]}}